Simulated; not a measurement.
{"formula": "Mn2Ni9Ir", "space_group": "P4/mmm", "property": "magnetic ground state among collinear orders", "method": {"name": "r²SCAN", "program": "dft", "known_error": "On metals of V to Ni other than oxides and halides in our tests, it told rightly whether a magnet has a net moment or is an antiferromagnet in 82 of 96, made strong magnets' net moments 14% too large on average, and gave moments to 13 of 22 that have no magnetic order. Its competing phases and elements may have used any of our builds. Put on one zero, their energies agreed within 0.13 meV per atom in nine of ten, but about one magnetic run in fifty ended in another state."}, "notes": ["The moments are spins alone, and a site's is that within a sphere whose radius is about 0.4 of its atom's shortest bond.", "A label such as Ni1 counts that element's sites, in the structure's order.", "The values with spin–orbit coupling rest on a further run, with no atom moved and the spins started along c. All the others leave it out.", "Moments that are too large can reverse the polarisation's sign, as they do in iron.", "In our tests r²SCAN made most magnetic metals' net moments too large, a few by over half. A weak moment can be several times too large, and even a large one may not be real.", "The magnetic orders were compared without spin–orbit coupling, which is strong on Ir, and can change which is lowest."], "caution": "Some of these results are doubtful; see the notes after them.", "structure": {"cell": {"a": 3.57, "c": 10.723}, "sites": [["Mn", "2g", 0, 0, 0.3373], ["Ni", "1c", 0.5, 0.5, 0], ["Ni", "2e", 0, 0.5, 0.5], ["Ni", "2h", 0.5, 0.5, 0.3334], ["Ni", "4i", 0, 0.5, 0.1675], ["Ir", "1a", 0, 0, 0]], "relaxed_in": "r²SCAN", "starting_structure": "a calculated one from the Alexandria database"}, "values": {"magnetic_order": "ferromagnetic", "kind_of_order_is_decided_in_this_method": true, "net_moment_μB_per_formula_unit": 15.21, "magnetisation_T": 1.3, "site_moments_μB": {"Mn": 3.62, "Ni1": 0.86, "Ni2": 0.77, "Ni3": 0.81, "Ni4": 0.87, "Ir": 0.94}, "spin_polarisation_at_fermi_level_percent": -46, "with_spin_orbit": {"sizes_of_spin_moments_μB": {"Mn": 3.62, "Ni": 0.84, "Ir": 0.92}, "net_spin_moment_μB_per_formula_unit": 15.21}, "without_it_on_the_same_k_points": {"sizes_of_spin_moments_μB": {"Mn": 3.62, "Ni": {"from": 0.78, "to": 0.9}, "Ir": 0.98}, "net_spin_moment_μB_per_formula_unit": 15.42}, "list_of_orders": [{"order": "parallel spins", "energy_meV_per_magnetic_atom": 0}, {"order": "spins opposed in none of the Mn–Mn pairs at 3.49 Å, none at 3.57 Å and all at 7.23 Å", "energy_meV_per_magnetic_atom": 30}, {"order": "spins opposed in all of the Mn–Mn pairs at 3.49 Å, none at 3.57 Å and none at 7.23 Å", "energy_meV_per_magnetic_atom": 41}, {"order": "spins opposed in none of the Mn–Mn pairs at 3.49 Å, 1/4 at 3.57 Å and none at 7.23 Å", "energy_meV_per_magnetic_atom": 57}]}, "ground_state": {"method": "r²SCAN", "program": "dft", "energy_above_hull_meV_per_atom": 17}, "notes_on_the_results": {"notes": ["By their coarse meshes of k-points, the list's energies can be several meV off.", "The polarisation is averaged over about 0.1 eV, and is negative since it favours the minority spin.", "This is the lowest state found from 14 collinear starts. The list's distances and energies, per Mn or Ni atom, are from rougher runs with fewer k-points, on the structure relaxed from parallel spins. With the two compared states relaxed and with the full k-points, the best other state lies 27 meV per Mn or Ni atom higher. The list leaves out further states, from +69 up."]}}